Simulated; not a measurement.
{"formula": "TaFeRuIr", "space_group": "Pmmm", "property": "orbital make-up of the electronic states", "method": {"name": "r²SCAN, with Löwdin's projections of the states", "program": "our DFT code", "known_error": "In our tests on 61 crystals, our DFT code and VASP agreed within 0.05 eV on a centre and 1 point on a share nine times in ten, but another choice of orbitals often changes a share by 10 to 60% of itself, and typically moves a centre by 0.1 eV, or by 0.3 for an early metal's d and 0.7 for a metal's p."}, "notes": ["Our DFT code projects the states on free atoms' orbitals, made orthogonal by Löwdin's method, and our own script averages over energy, so counts and shares are approximate.", "A shell's centre is the mean energy of the middle 80% of its filled states, over all its element's atoms, and its marks are the means around their 10% and 90% points. Its count includes its share of the bonds, so a formally empty shell has one too.", "Energies are from the Fermi level, and states are counted down to −12 eV, or −17 for Ta 5d. A shell may have gaps between its marks, so its centre is a mean and needn't be a level. Weight in a distant band can pull a mark far out, and the centre too.", "Densities of states are of both spins, and are converged to about 5%, except beside narrow peaks and in dips. Those at the Fermi level are averaged over about 0.1 eV, so beside a steep edge they take in its tail.", "The rest of the states lies in shells that aren't named, such as most elements' outer s, or in no orbital, as between the atoms. Most metals' empty p shells aren't projected on, so their neighbours' counts and shares take in part of that weight.", "These states are calculated without spin–orbit coupling, which would split Ir 5d and Ta 5d.", "The remaining notes are on the crystal's structure and ground state.", "r²SCAN puts the magnetic metals Cr, Fe and Co too low in energy beside many of their compounds, so one that has been made can seem unstable, most of all where that element is among its competing phases.", "r²SCAN can give a metal moments that are too large, or that the real one lacks, and can choose the wrong order."], "values": {"filled_shells": {"Ta 5d": {"electrons_per_atom": 3.9, "centre_eV": -3.5, "lower_mark_eV": -5.8, "upper_mark_eV": -0.9}, "Fe 3d": {"electrons_per_atom": 6.5, "centre_eV": -3.12, "lower_mark_eV": -5.2, "upper_mark_eV": -0.7}, "Ru 4d": {"electrons_per_atom": 7.4, "centre_eV": -2.77, "lower_mark_eV": -5.3, "upper_mark_eV": -0.7}, "Ir 5d": {"electrons_per_atom": 8.0, "centre_eV": -3.5, "lower_mark_eV": -5.5, "upper_mark_eV": -1.1}}, "states_at_the_fermi_level_per_eV_per_atom": 0.59, "mean_states_per_eV_per_atom_in_ranges_from_the_fermi_level": {"−1.5 to 0 eV": 0.93, "−0.3 to 0 eV": 0.71, "0 to 0.3 eV": 0.55, "0 to 1.5 eV": 0.68}, "shares_at_the_fermi_level_percent": {"Fe 3d": 38, "Ru 4d": 23, "Ta 5d": 15, "Ir 5d": 14, "the rest": 11}, "states_at_the_fermi_level_per_eV_per_atom_of_its_element": {"Ta 5d": 0.34, "Fe 3d": 0.89, "Ru 4d": 0.55, "Ir 5d": 0.32}}, "structure": {"cell": {"a": 3.524, "b": 3.997, "c": 4.08}, "sites": [["Ta", "1a", 0, 0, 0], ["Fe", "1g", 0, 0.5, 0.5], ["Ru", "1f", 0.5, 0.5, 0], ["Ir", "1d", 0.5, 0, 0.5]], "relaxed_in": "r²SCAN", "starting_structure": "a calculated one from the Alexandria database"}, "ground_state": {"method": "r²SCAN", "program": "our DFT code", "energy_above_hull_meV_per_atom": 70, "magnetic_order": "antiferromagnetic"}, "notes_on_the_results": {"notes": ["Within 1.5 eV of the Fermi level the density of states, per eV and atom and averaged over about 0.1 eV, is highest (1.19) at +1.05 eV. Within 1.5 eV of the Fermi level it is lowest (0.42) at +0.55 eV."]}, "run_times": {"this_property": ["Our DFT code, r²SCAN single point with density of states (8 atoms, 360 k-points, 2,736-point k-mesh for the density of states, spin-polarised): 48 s on 16 vCPUs (AMD EPYC)."]}}